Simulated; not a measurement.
{"formula": "RbKFeO3", "space_group": "P-1", "property": "band gap", "method": {"name": "HSE06, without phonons or spin–orbit coupling", "program": "dft", "known_error": "In our tests on 44 magnetic insulators of 3d metals, HSE06 missed the measured gap, mostly an edge of absorption, by 0.7 eV on average, and was usually too wide."}, "notes": ["Coordinates of k are in the reciprocal axes of the conventional cell.", "The remaining notes are on the crystal's structure and ground state.", "r²SCAN+U can choose the wrong magnetic order, or give one to a crystal that really has none."], "values": {"band_gap_eV": 2.48, "gap_type": "indirect, but nearly direct", "valence_top_at": "zone-boundary point k = (0.5, 0, 0.5)", "conduction_bottom_at": "zone-boundary point k = (0.5, 0.5, 0.5)", "least_direct_gap_eV": 2.49, "least_direct_gap_at": "zone-boundary point k = (0.5, 0.5, 0.5)", "sizes_of_the_largest_moments_within_atomic_spheres_μB": {"Fe": 3.12, "O": 0.19}}, "structure": {"cell": {"a": 5.312, "b": 6.116, "c": 6.459, "alpha": 69.85, "beta": 84.89, "gamma": 81.8}, "sites": [["Rb", "2i", 0.238, 0.2035, 0.009], ["K", "2i", 0.2933, 0.5353, 0.3099], ["Fe", "2i", 0.2506, 0.9393, 0.596], ["O", "2i", 0.0054, 0.795, 0.5186], ["O", "2i", 0.2818, 0.7366, 0.8702], ["O", "2i", 0.4834, 0.1291, 0.6182]], "relaxed_in": "r²SCAN+U (U = 2.5 eV on Fe)", "starting_structure": "a calculated one from the Alexandria database"}, "ground_state": {"method": "r²SCAN+U", "program": "dft", "energy_above_hull_meV_per_atom": 17, "band_gap_eV": 1.31, "magnetic_order": "antiferromagnetic"}, "run_times": {"this_property": ["HSE06 single point with band energies (12 atoms, 45 k-points, bands at 7 k-points, spin-polarised): 37 s on 16 vCPUs (Intel Xeon)."]}}